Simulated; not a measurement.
{"material": "amorphous SiO₂/largely crystalline HfO₂ with an oxide layer of Tl, at 3.6×10¹⁴ cations/cm²", "family": "thinner and thicker dipole layers between amorphous silica and largely crystalline hafnia", "design": {"dopant": "Tl", "codopant": null, "share": 50, "cations": 4}, "added_cations_1e14_per_cm2": {"Tl": 3.63}, "method": "Learned potentials made this structure. NEP89 quenched the two films, and PET-MAD relaxed them, and then, with every mass set to 25 u, melted the middle of the stack at 5000 K, held it at 3200 K for 4.5 ps, cooled it to 1400 K in 9 ps and then to 100 K, and relaxed it. r²SCAN at 500 eV (PAW, Γ point, dipole correction) then relaxed it for up to 12 steps, towards 0.12 eV/Å. Atoms tagged 0 stayed where the potentials put them, and those tagged 2 moved as one body. The undoped stacks' and crystalline oxides' values were calculated beforehand in the DFT code, with the same PAW files. A threshold shift is the vacuum step of a blank, which is the same stack with a layer of HfO₂, less this stack's. The blank's layer has as many cations as this one. What HSE06 adds to the blank is taken from a blank with eight. No cell was tested for whether bonds still join the silica to the hafnia.", "check_against_measurements": "At this dose the method failed its check. With La, Al and Y, mean shifts from the blank were 0.165 V off, where predicting no shift gives 0.166, though the three came out in the measured order. From the stack with no layer, which wasn't the check's zero, they were 0.05 V off. The measured values were interpolated or scaled from other doses, and the other elements and quantities are unchecked at this one. No measured shift was compared for Tl.", "limits": "There is no silicon channel, gate metal or fixed charge, and the layer was put at the interface by hand. The potentials have no explicit long-range electrostatics. PET-MAD's energies favour large dipoles more than r²SCAN's do, so it probably exaggerates differences between layers. The slab's free faces can set its gap. The melt's height is fixed by an assumed volume for each oxide, which the added thickness mostly repeats.", "note": "This is one small glass. Its step scatters from glass to glass by 0.6 to 1.2 V, depending on the layer, so only the mean of many is a prediction. A state's shares are as the DFT code divides it among the atoms, and another division would give other shares.", "zero_of_the_shifts": "The blank only adds HfO₂ to HfO₂, which should shift nothing, yet its vacuum step lies 0.21 ± 0.05 V from that of the stack with no layer, for an unknown cause. So the zero of these shifts is unsure by about that much, and those from the blank were mostly more negative than the measured ones.", "threshold_shift_of_all_cells_V": {"mean": -0.675, "standard_error": 0.078, "cells": 127, "mean_from_the_stack_with_no_layer": -0.463}, "r2SCAN": {"vacuum_step_hafnia_less_silica_eV": -1.644, "slab_gap_eV": 3.448, "highest_filled_state_shares": {"O": 0.76, "Si": 0.04, "Hf": 0.0, "Tl": 0.2}, "lowest_empty_state_shares": {"O": 0.41, "Si": 0.0, "Hf": 0.32, "Tl": 0.26}, "threshold_shift_V": -0.174, "largest_force_left_eV_per_angstrom": 0.122, "dopants": {"Tl": {"effective_coordination_number": 2.99, "oxygen_bond_angstrom": 2.576, "share_of_its_oxygens_on_Si": 0.25, "share_of_its_oxygens_on_Hf": 0.83}}, "Si_O_Si_bridges": 46, "oxygens_on_one_Si": 4, "O_O_bonds": 0}, "structure_from_the_learned_potentials": {"cell_angstrom": [10.5, 10.5, 28.0], "elements": "O O O Si O O Si Si O O O O O O Si O O Si Si O O O Si O O Si Si Si Si O O O Si Si O O O O O O O O O Si O Si O O O O O O Si Si Si O Si O Si O Si O O Si O Si Si O O O O O O O Hf Hf O O O Hf O O O Hf O Hf Hf O O O O Hf O Hf O O Hf O Hf O Hf O O Hf O Hf O O O O O O Hf O O O O Hf Hf Hf O O O O O Hf O Hf O O O Hf Hf Hf O O Hf O Hf O O O O O O Tl O Tl Tl Tl", "tags": "010101000100110001111001111100000010100001110011001100111000000011110011212111122111122221111111211112222122122221112211222111121211211221221121111111", "positions_angstrom": [[1.491, 1.993, 8.81], [2.217, 4.328, 10.231], [9.067, 2.102, 5.304], [4.888, 9.164, 11.529], [9.126, 8.83, 7.461], [2.982, 1.183, 13.055], [10.117, 4.784, 8.185], [3.852, 3.66, 6.473], [1.049, 8.034, 7.528], [5.04, 8.356, 10.153], [8.272, 7.332, 5.461], [5.706, 0.946, 8.031], [7.316, 2.138, 9.705], [0.309, 10.14, 8.933], [5.2, 6.271, 7.087], [8.322, 10.027, 5.266], [3.523, 3.583, 8.033], [0.759, 0.905, 9.773], [2.102, 4.634, 11.842], [0.507, 4.594, 12.167], [8.915, 8.976, 11.749], [2.605, 4.09, 5.56], [10.39, 8.672, 8.464], [1.834, 0.397, 10.885], [1.165, 9.178, 18.326], [9.106, 1.984, 11.771], [7.633, 9.923, 11.396], [9.649, 4.81, 11.338], [1.323, 4.971, 5.935], [8.034, 4.657, 5.658], [4.728, 7.453, 6.081], [4.507, 6.543, 8.535], [7.152, 0.854, 8.782], [3.943, 8.838, 6.377], [2.53, 7.685, 10.033], [4.949, 4.838, 6.383], [9.968, 4.737, 9.762], [9.481, 3.463, 7.481], [6.614, 1.457, 5.585], [8.233, 0.871, 7.563], [0.058, 4.29, 5.195], [7.374, 10.043, 9.794], [1.088, 3.664, 15.116], [3.874, 7.874, 9.154], [1.112, 4.947, 7.563], [1.286, 8.006, 5.916], [9.99, 1.601, 10.471], [3.576, 2.266, 10.413], [4.82, 10.1, 5.95], [6.773, 6.34, 7.348], [8.646, 3.582, 11.73], [10.062, 7.738, 9.723], [9.26, 3.594, 5.864], [5.319, 1.043, 6.44], [2.669, 3.059, 9.307], [3.579, 8.522, 12.31], [3.214, 1.057, 11.471], [9.29, 6.03, 7.546], [9.034, 8.709, 5.837], [0.013, 8.662, 5.187], [8.076, 6.075, 6.464], [2.578, 8.879, 5.527], [1.52, 6.485, 5.438], [8.101, 0.973, 5.94], [6.373, 9.201, 12.186], [2.38, 7.602, 11.646], [9.862, 7.747, 11.319], [2.711, 6.107, 12.142], [3.565, 8.89, 7.956], [4.25, 2.17, 6.044], [4.548, 0.19, 11.239], [7.936, 0.88, 12.075], [6.947, 5.383, 22.106], [6.233, 8.891, 16.812], [4.235, 5.62, 22.206], [1.915, 10.362, 16.853], [3.312, 2.609, 16.548], [3.888, 10.481, 17.109], [8.137, 5.325, 16.883], [4.351, 1.717, 22.246], [8.259, 0.268, 22.248], [10.108, 1.85, 13.043], [7.805, 2.24, 16.756], [4.969, 9.184, 18.382], [9.719, 0.188, 17.595], [7.016, 7.31, 21.42], [1.452, 3.576, 20.637], [5.313, 7.333, 22.639], [0.032, 3.5, 22.225], [6.027, 6.92, 18.69], [5.631, 0.528, 18.899], [1.768, 7.253, 17.584], [2.207, 0.992, 18.715], [1.66, 4.006, 16.942], [8.3, 1.289, 19.879], [2.586, 6.422, 19.33], [9.609, 9.091, 22.041], [0.134, 7.18, 19.114], [4.275, 5.676, 18.366], [3.826, 7.675, 17.641], [6.862, 7.05, 16.967], [8.075, 8.068, 22.813], [8.362, 6.193, 20.275], [9.225, 5.12, 21.8], [5.742, 1.967, 20.813], [1.344, 2.19, 13.915], [2.765, 2.127, 21.164], [4.945, 5.407, 20.391], [10.344, 3.555, 17.929], [2.38, 5.033, 21.643], [3.029, 0.009, 22.405], [8.534, 9.024, 20.331], [6.437, 3.889, 20.658], [7.844, 3.858, 19.032], [1.894, 8.543, 15.98], [0.472, 5.791, 17.051], [10.308, 6.78, 22.286], [4.224, 8.947, 21.875], [6.829, 3.875, 17.257], [3.937, 1.874, 18.261], [4.682, 3.668, 22.72], [5.543, 0.028, 22.366], [8.07, 3.307, 21.704], [5.602, 5.419, 16.577], [2.928, 5.536, 16.802], [9.494, 5.55, 18.423], [5.282, 3.609, 18.568], [9.436, 1.812, 21.582], [3.431, 9.488, 20.079], [0.257, 0.362, 22.193], [8.723, 7.67, 17.528], [9.674, 8.941, 18.638], [6.879, 0.127, 20.74], [9.157, 1.991, 18.216], [2.614, 3.681, 18.886], [2.928, 7.36, 22.101], [1.738, 0.231, 20.672], [2.716, 3.604, 12.874], [1.344, 6.838, 20.894], [5.849, 8.781, 20.472], [0.273, 1.851, 20.069], [0.054, 5.004, 20.208], [0.886, 8.807, 21.009], [1.071, 0.862, 15.364], [0.834, 7.943, 12.019], [6.068, 3.882, 10.313], [9.148, 6.321, 11.695], [4.013, 7.635, 15.037], [8.984, 0.068, 15.001], [4.655, 3.007, 14.35]]}, "structure_after_r2SCAN": {"cell_angstrom": [10.5, 10.5, 28.0], "elements": "O O O Si O O Si Si O O O O O O Si O O Si Si O O O Si O O Si Si Si Si O O O Si Si O O O O O O O O O Si O Si O O O O O O Si Si Si O Si O Si O Si O O Si O Si Si O O O O O O O Hf Hf O O O Hf O O O Hf O Hf Hf O O O O Hf O Hf O O Hf O Hf O Hf O O Hf O Hf O O O O O O Hf O O O O Hf Hf Hf O O O O O Hf O Hf O O O Hf Hf Hf O O Hf O Hf O O O O O O Tl O Tl Tl Tl", "tags": "010101000100110001111001111100000010100001110011001100111000000011110011212111122111122221111111211112222122122221112211222111121211211221221121111111", "positions_angstrom": [[1.491, 1.993, 8.81], [2.17, 4.352, 10.138], [9.067, 2.102, 5.304], [4.957, 9.172, 11.506], [9.126, 8.83, 7.461], [3.123, 1.102, 13.011], [10.117, 4.784, 8.185], [3.852, 3.66, 6.473], [1.049, 8.034, 7.528], [5.113, 8.323, 10.151], [8.272, 7.332, 5.461], [5.706, 0.946, 8.031], [7.302, 2.164, 9.668], [0.277, 10.149, 8.958], [5.2, 6.271, 7.087], [8.322, 10.027, 5.266], [3.523, 3.583, 8.033], [0.785, 0.903, 9.792], [2.103, 4.648, 11.741], [0.543, 4.778, 12.141], [8.988, 9.01, 11.762], [2.605, 4.09, 5.56], [10.39, 8.672, 8.464], [1.896, 0.388, 10.858], [1.795, 9.225, 18.299], [9.295, 2.013, 11.939], [7.723, 9.992, 11.438], [9.657, 4.854, 11.346], [1.323, 4.971, 5.935], [8.034, 4.657, 5.658], [4.728, 7.453, 6.081], [4.507, 6.543, 8.535], [7.152, 0.854, 8.782], [3.943, 8.838, 6.377], [2.579, 7.719, 10.054], [4.949, 4.838, 6.383], [9.923, 4.734, 9.762], [9.481, 3.463, 7.481], [6.614, 1.457, 5.585], [8.233, 0.871, 7.563], [0.058, 4.29, 5.195], [7.434, 10.095, 9.839], [2.026, 3.691, 15.122], [3.914, 7.888, 9.162], [1.112, 4.947, 7.563], [1.286, 8.006, 5.916], [10.081, 1.628, 10.577], [3.61, 2.281, 10.363], [4.82, 10.1, 5.95], [6.773, 6.34, 7.348], [8.747, 3.584, 11.828], [10.095, 7.736, 9.73], [9.26, 3.594, 5.864], [5.319, 1.043, 6.44], [2.665, 3.057, 9.286], [3.668, 8.507, 12.324], [3.284, 1.058, 11.412], [9.29, 6.03, 7.546], [9.034, 8.709, 5.837], [0.013, 8.662, 5.187], [8.076, 6.075, 6.464], [2.578, 8.879, 5.527], [1.52, 6.485, 5.438], [8.101, 0.973, 5.94], [6.428, 9.286, 12.201], [2.453, 7.586, 11.666], [9.902, 7.755, 11.329], [2.823, 6.07, 12.097], [3.565, 8.89, 7.956], [4.25, 2.17, 6.044], [4.587, 0.166, 11.098], [8.087, 0.92, 12.161], [7.63, 5.411, 22.154], [6.963, 8.918, 16.835], [4.918, 5.648, 22.254], [2.62, 10.422, 16.896], [4.074, 2.647, 16.685], [4.61, 10.51, 17.214], [8.81, 5.312, 16.918], [5.035, 1.745, 22.293], [8.942, 0.296, 22.296], [10.326, 1.949, 13.187], [8.438, 2.229, 16.829], [5.67, 9.189, 18.446], [10.178, 0.152, 17.673], [7.7, 7.338, 21.467], [2.136, 3.604, 20.685], [5.996, 7.361, 22.687], [0.716, 3.528, 22.273], [6.711, 6.968, 18.728], [6.41, 0.508, 18.95], [2.464, 7.291, 17.598], [2.882, 1.033, 18.76], [2.352, 3.994, 17.024], [8.972, 1.35, 19.956], [3.298, 6.514, 19.368], [10.292, 9.118, 22.089], [0.839, 7.2, 19.157], [4.949, 5.694, 18.42], [4.537, 7.694, 17.634], [7.535, 7.044, 17.001], [8.758, 8.096, 22.86], [9.045, 6.221, 20.323], [9.908, 5.148, 21.848], [6.425, 1.994, 20.86], [1.668, 2.149, 13.953], [3.449, 2.154, 21.212], [5.628, 5.435, 20.439], [11.028, 3.546, 17.929], [3.064, 5.06, 21.691], [3.713, 0.037, 22.453], [9.217, 9.052, 20.378], [7.12, 3.916, 20.706], [8.546, 3.879, 19.064], [2.64, 8.601, 16.004], [1.176, 5.8, 17.105], [10.991, 6.808, 22.333], [4.908, 8.975, 21.923], [7.5, 3.885, 17.319], [4.654, 1.888, 18.352], [5.365, 3.695, 22.768], [6.226, 0.056, 22.414], [8.753, 3.335, 21.752], [6.271, 5.43, 16.648], [3.614, 5.542, 16.844], [10.179, 5.571, 18.452], [5.988, 3.633, 18.67], [10.119, 1.84, 21.63], [4.122, 9.535, 20.115], [0.94, 0.39, 22.241], [9.394, 7.617, 17.601], [10.328, 8.922, 18.682], [7.562, 0.155, 20.788], [9.834, 1.994, 18.285], [3.305, 3.759, 18.956], [3.611, 7.388, 22.149], [2.422, 0.258, 20.72], [2.696, 3.496, 12.627], [2.028, 6.865, 20.942], [6.533, 8.809, 20.52], [0.947, 1.885, 20.103], [0.735, 5.02, 20.24], [1.57, 8.834, 21.056], [1.647, 1.002, 15.579], [0.889, 7.887, 12.029], [6.068, 3.85, 10.378], [9.114, 6.358, 11.69], [4.707, 7.856, 15.027], [8.639, 0.048, 15.426], [4.565, 4.066, 14.415]]}, "run_times": ["melt and quench of 2 cells with the learned potential PET-MAD, 64 runs (150 atoms): 1,851 to 4,333 s each on 4 vCPUs (AMD EPYC, Intel Xeon).", "r²SCAN relaxation, 127 runs (150 atoms): 107 to 1,980 s each on 16 vCPUs (AMD EPYC, Intel Xeon).", "HSE06 single point, 4 runs (150 atoms): 478 to 861 s each on 16 vCPUs (AMD EPYC, Intel Xeon)."]}